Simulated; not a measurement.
{"formula": "Ni4PdPt", "space_group": "Pmmm", "property": "relaxed structure and formation energy", "method": {"name": "r²SCAN", "program": "dft", "known_error": "On magnetic metals in our tests, it missed measured formation enthalpies by 0.08 eV per atom and volumes by 2% on average. Its competing phases and elements may have used any of our builds. Put on one zero, their energies agreed within 0.13 meV per atom in nine of ten, but about one magnetic run in fifty ended in another state."}, "notes": ["A learned potential took the relaxation's first steps, and DFT finished it. No distortion of lower symmetry was looked for, except any that an order of spins or orbitals brings, so the crystal may be unstable against one.", "The values with spin–orbit coupling rest on a further run, with no atom moved and the spins started along c. All the others leave it out.", "The hull is built from a list of measured and predicted phases of these elements, in the same method. Most of those were relaxed by a learned potential and then loosely by DFT, which in a few left the potential's cell as it was.", "In our tests the cohesive energies of 22 transition metals missed by 0.4 eV per atom on average, and a compound carries its elements' errors in proportion.", "The states at the Fermi level are averaged over about 0.1 eV.", "A label such as Ni1 counts that element's sites, in the structure's order.", "The formation energy is relative to ferromagnetic fcc Ni, fcc Pd (ferromagnetic in r²SCAN, unlike the real metal; the moments lower that metal by about 10 meV per Pd atom) and fcc Pt.", "Our list of phases has no other structure of this formula, so none was compared.", "r²SCAN can give a metal moments that are too large, or that the real one lacks, and can choose the wrong order."], "values": {"formation_energy_eV_per_atom": -0.021, "energy_above_hull_meV_per_atom": 44, "cohesive_energy_eV_per_atom": 4.75, "band_gap_eV": 0.0, "states_at_fermi_level_per_eV_per_atom": 1.13, "unenhanced_sommerfeld_coefficient_mJ_per_K2_per_mol_of_atoms": 2.67, "density_g_per_cm3": 12.12, "volume_Å3_per_atom": 12.24, "magnetic_order": "ferromagnetic", "kind_of_order_is_decided_in_this_method": true, "net_moment_μB_per_formula_unit": 3.97, "formation_energy_with_spin_orbit_eV_per_atom": -0.019, "band_gap_with_spin_orbit_eV": 0.0, "states_at_fermi_level_with_spin_orbit_per_eV_per_atom": 1.11, "dimensions_of_bonding": 3, "is_polar": false, "nearest_neighbours_Å": {"Ni–Ni": 2.53, "Ni–Pd": 2.56, "Ni–Pt": 2.56}, "neighbours": {"Ni1": "7 Ni (4 at 2.53, 2 at 2.64 and 1 at 2.69 Å), 1 Pd at 2.56 Å and 4 Pt at 2.59 Å [cuboctahedron]", "Ni2": "7 Ni (4 at 2.53, 2 at 2.64 and 1 at 2.70 Å), 1 Pt at 2.56 Å and 4 Pd at 2.59 Å [cuboctahedron]", "Pd": "10 Ni (2 at 2.56 and 8 at 2.59 Å) and 2 Pd at 2.64 Å [cuboctahedron]", "Pt": "10 Ni (2 at 2.56 and 8 at 2.59 Å) and 2 Pt at 2.64 Å [cuboctahedron]"}, "lowest_mixture_of_other_formulas": [{"formula": "Ni3Pt", "space_group": "Pm-3m", "share_of_atoms": 0.667, "formation_energy_eV_per_atom": -0.09, "structure_is_from": "the Materials Project"}, {"formula": "NiPd3", "space_group": "P4/mmm", "share_of_atoms": 0.222, "formation_energy_eV_per_atom": -0.023, "structure_is_by_analogy": true}, {"formula": "Ni", "share_of_atoms": 0.111}], "energy_above_that_mixture_meV_per_atom": 44}, "structure": {"cell": {"a": 2.645, "b": 3.558, "c": 7.806}, "sites": [["Ni", "2q", 0, 0, 0.3279], ["Ni", "2t", 0.5, 0.5, 0.1727], ["Pd", "1a", 0, 0, 0], ["Pt", "1h", 0.5, 0.5, 0.5]], "relaxed_in": "r²SCAN", "before_relaxation": {"source": "a calculated one from the Alexandria database", "space_group": "Pmmm", "cell": {"a": 2.657, "b": 3.615, "c": 7.867}, "sites": [["Ni", "2q", 0, 0, 0.3289], ["Ni", "2t", 0.5, 0.5, 0.1719], ["Pd", "1a", 0, 0, 0], ["Pt", "1h", 0.5, 0.5, 0.5]]}}, "run_times": {"relaxation_and_ground_state": ["The learned potential PET-OMat, first guess at the structure, which DFT may not use (6 atoms): 10 s on 4 vCPUs (Intel Xeon).", "r²SCAN single point, 30 runs: from 9 s (6 atoms, 120 k-points, spin-polarised) to 49 s (12 atoms, 240 k-points, spin-polarised, light settings) on 4 vCPUs (AMD EPYC), summing to 12 min.", "r²SCAN single point, 12 runs (12 atoms, spin-polarised): from 9 s (240 k-points, light settings) to 43 s (616 k-points) on 16 vCPUs (AMD EPYC), summing to 3.1 min.", "r²SCAN relaxation, 5 runs (spin-polarised): from 14 s (6 atoms, 1,200 k-points, 4 steps) to 25 s (6 atoms, 1,232 k-points, 4 steps) on 16 vCPUs (AMD EPYC), summing to 1.7 min.", "r²SCAN single point, 2 runs (12 atoms, 240 k-points, spin-polarised, light settings): 68 s to 2.3 min each on 4 vCPUs (AMD EPYC).", "r²SCAN single point with band energies (6 atoms, 1,232 k-points, bands at 471 k-points, spin-polarised): 19 s on 16 vCPUs (AMD EPYC).", "r²SCAN single point with density of states (6 atoms, 288 k-points, 2,304-point k-mesh for the density of states, spin-polarised): 14 s on 16 vCPUs (AMD EPYC).", "r²SCAN+SOC single point with density of states (6 atoms, 288 k-points, 2,304-point k-mesh for the density of states): 34 s on 16 vCPUs (AMD EPYC).", "Together these used 2.7 vCPU-hours."]}}